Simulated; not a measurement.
{"formula": "CaAu4Si2", "space_group": "Cmmm", "property": "plasma frequency and Fermi velocity", "method": {"name": "r²SCAN", "program": "The DFT code and BoltzTraP2 26.3.1", "known_error": "In our tests on 28 metals, its plasma frequencies missed the measured ones by 13% in the median and were mostly too high, most of all in the magnets Fe and FeSn, at 1.7 and 2.6 times the measured."}, "notes": ["BoltzTraP2 interpolated the bands from 650 irreducible k-points. The sums over the Fermi surface are at 300 K, without spin–orbit coupling. The plasma frequency is Drude's, unscreened. All electrons are taken to have one mean free path λ, which isn't calculated. Correlations that make electrons heavier are left out."], "structure": {"cell": {"a": 4.378, "b": 13.425, "c": 4.427}, "sites": [["Ca", "2a", 0, 0, 0], ["Au", "4i", 0, 0.3294, 0], ["Au", "4j", 0, 0.174, 0.5], ["Si", "4j", 0, 0.4118, 0.5]], "relaxed_in": "r²SCAN", "starting_structure": "a calculated one, made by putting other elements into a structure from the Materials Project or the Crystallography Open Database and relaxing it with the learned potential PET-OMat"}, "values": {"plasma_frequency_eV": 6.05, "rms_fermi_velocity_1e5_m_per_s": 8.35, "resistivity_times_mean_free_path_1e-16_ohm_m2": 12.1, "lowest_plasma_frequency_eV": 5.67, "highest_plasma_frequency_eV": 6.35, "resistivity_times_mean_free_path_along_best_axis_1e-16_ohm_m2": 11.6, "resistivity_times_mean_free_path_along_worst_axis_1e-16_ohm_m2": 12.4}, "ground_state": {"method": "r²SCAN", "program": "dft", "energy_above_hull_meV_per_atom": 0, "magnetic_order": "none"}, "notes_on_the_results": {"notes": ["The plasma frequency is 6.35 eV along a, 6.12 along c and 5.67 along b, with a root mean square of 6.05. On their own k-mesh, these sums have 0.37 states per eV and atom at the Fermi level.", "The resistivity times λ is 11.6 × 10⁻¹⁶ Ω m² along a, 12.2 along c and 12.4 along b, with a harmonic mean of 12.1."]}, "run_times": {"this_property": ["r²SCAN single point with band energies (7 atoms, 324 k-points, bands at 116 k-points): 22 s on 4 vCPUs (AMD EPYC).", "r²SCAN single point with band energies, 4 runs (7 atoms, 324 k-points): from 8 s (bands at 264 k-points) to 21 s (bands at 320 k-points) on 16 vCPUs (AMD EPYC), summing to 54 s.", "BoltzTraP2, band interpolation and Boltzmann transport, 3 runs (7 atoms, 4 bands): from 9 s (264 irreducible k-points) to 13 s (116 irreducible k-points) on 4 vCPUs (AMD EPYC), summing to 31 s.", "Together these used 18 vCPU-minutes."]}}